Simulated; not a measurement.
{"formula": "Cu2SiSe2S", "space_group": "Cmc2_1", "property": "Seebeck coefficient against doping and temperature", "of": {"carriers": "holes"}, "method": {"name": "Boltzmann equation at a constant relaxation time, on HSE06's bands with spin–orbit coupling, as our own script fitted them to its levels and r²SCAN's", "program": "The DFT code and BoltzTraP2 26.3.1"}, "notes": ["BoltzTraP2 interpolated the bands from 258 k-points that symmetry leaves distinct, and misses further points near the edges by about 2 meV.", "Each mass is that of one parabolic band with as many holes and the same conductivity or Seebeck coefficient.", "The values without an axis are for grains of all orientations side by side.", "While one sign of carrier conducts, the coefficient depends on how the relaxation time changes with energy, and not on its length. The second set of values has scattering in proportion to the density of states, which in doped crystals missed measurements by more, nearly always falling short, and sometimes had the wrong sign.", "Doping only moves the Fermi level in the static crystal's bands, which is crude at 10²¹ per cm³. Phonon drag and polarons are left out, and whether the crystal can be so doped or so heated isn't calculated.", "The remaining notes are on the crystal's structure and ground state.", "r²SCAN puts Cu's and Ag's filled d levels too high, so such a compound's gap is typically 0.6 to 1.1 eV too narrow, and can close."], "caution": "Some of these results are doubtful; see the notes after them.", "values": {"net_doping_per_cm3": [1e+18, 1e+19, 1e+20, 1e+21], "seebeck_coefficient_microvolt_per_K": {"300 K": [504, 310, 139, 49], "600 K": [612, 415, 228, 98], "900 K": [685, 487, 295, 140]}, "seebeck_coefficient_with_scattering_by_density_of_states_microvolt_per_K": {"300 K": [420, 231, 83, -3], "600 K": [531, 335, 152, 19], "900 K": [595, 397, 205, 49]}, "seebeck_coefficient_by_axis_microvolt_per_K": {"a": {"300 K": [503, 309, 137, 23], "600 K": [598, 401, 210, 64], "900 K": [659, 461, 267, 109]}, "b": {"300 K": [495, 301, 130, 66], "600 K": [613, 416, 232, 114], "900 K": [694, 496, 305, 149]}, "c": {"300 K": [516, 322, 151, 62], "600 K": [635, 438, 250, 118], "900 K": [713, 515, 323, 162]}}, "conductivity_over_relaxation_time_1e18_per_ohm_m_s": {"300 K": [0.039, 0.38, 3.5, 24], "600 K": [0.032, 0.32, 3.0, 22], "900 K": [0.026, 0.26, 2.6, 20]}, "conductivity_over_relaxation_time_by_axis_1e18_per_ohm_m_s": {"a": {"300 K": [0.056, 0.56, 5.1, 27], "600 K": [0.045, 0.44, 4.1, 24], "900 K": [0.033, 0.33, 3.2, 21]}, "b": {"300 K": [0.032, 0.32, 2.8, 20], "600 K": [0.025, 0.25, 2.4, 19], "900 K": [0.022, 0.22, 2.1, 18]}, "c": {"300 K": [0.028, 0.28, 2.7, 24], "600 K": [0.026, 0.26, 2.6, 24], "900 K": [0.024, 0.24, 2.4, 22]}}, "undoped_seebeck_coefficient_microvolt_per_K": {"900 K": -232}, "undoped_seebeck_coefficient_with_scattering_by_density_of_states_microvolt_per_K": {"900 K": -103}, "undoped_seebeck_coefficient_by_axis_microvolt_per_K": {"a": {"900 K": 46}, "b": {"900 K": -215}, "c": {"900 K": -475}}, "undoped_conductivity_over_relaxation_time_1e18_per_ohm_m_s": {"900 K": 8e-05}, "undoped_conductivity_over_relaxation_time_by_axis_1e18_per_ohm_m_s": {"a": {"900 K": 8e-05}, "b": {"900 K": 6.5e-05}, "c": {"900 K": 9.6e-05}}, "undoped_carriers_of_each_sign_per_cm3": {"900 K": 1300000000000000.0}, "fermi_level_below_the_valence_band_top_eV": {"300 K": [-0.08, -0.02, 0.06, 0.24], "600 K": [-0.23, -0.11, 0.02, 0.22], "900 K": [-0.41, -0.23, -0.05, 0.19]}, "conductivity_mass_in_electron_masses": {"300 K": [0.73, 0.74, 0.8, 1.2], "600 K": [0.88, 0.88, 0.93, 1.3], "900 K": [1.1, 1.1, 1.1, 1.4]}, "seebeck_mass_in_electron_masses": {"300 K": [1.1, 1.1, 1.2, 1.6], "600 K": [1.3, 1.3, 1.3, 1.8], "900 K": [1.5, 1.5, 1.5, 1.9]}, "highest_power_factor_over_relaxation_time_1e10_W_per_m_K2_s": {"300 K": 6.8, "600 K": 21, "900 K": 40}, "doping_at_that_power_factor_per_cm3": {"300 K": 1e+20, "600 K": 1e+21, "900 K": 1e+21}, "seebeck_coefficient_at_that_power_factor_microvolt_per_K": {"300 K": 136, "600 K": 98, "900 K": 140}, "with_a_coefficient_of_at_least_100_microvolt_per_K": {"highest_power_factor_over_relaxation_time_1e10_W_per_m_K2_s": {"600 K": 21}, "doping_at_that_power_factor_per_cm3": {"600 K": 9e+20}, "seebeck_coefficient_at_that_power_factor_microvolt_per_K": {"600 K": 100}}, "gap_of_these_bands_eV": 1.87}, "structure": {"cell": {"a": 11.426, "b": 6.575, "c": 6.225}, "sites": [["Cu", "8b", 0.1508, 0.1731, 0], ["Si", "4a", 0, 0.3394, 0.4855], ["Se", "8b", 0.1636, 0.1768, 0.3826], ["S", "4a", 0, 0.3485, 0.8521]], "relaxed_in": "r²SCAN", "starting_structure": "a calculated one, made by putting other elements into a structure from the Materials Project or the Crystallography Open Database and relaxing it with the learned potential PET-OMat"}, "ground_state": {"method": "r²SCAN", "program": "dft", "energy_above_hull_meV_per_atom": 32, "magnetic_order": "none"}, "notes_on_the_results": {"notes": ["The bands are r²SCAN's, corrected by a fit to HSE06's own levels at 38 k-points. Near the edges the fit misses a point that is left out of it by about 6 meV, on average.", "The bands have a gap of 1.87 eV, against a gap of 1.10 eV in r²SCAN with spin–orbit coupling.", "Within 0.3 eV of their top, the valence bands have maxima at a point near k = (1, 0.25, 0) (2 valleys, in one spin–orbit branch), at a point near k = (1, 0.25, 0) (2 valleys, in one spin–orbit branch, 0.02 eV lower) and at Γ (one valley, shared by 2 bands, 0.19 eV lower). Here k is in the reciprocal axes of the conventional cell. Near the valence band's top the fit misses one of HSE06's own levels by 28 meV, so a valley there may be only the fit's, and the holes' masses and coefficients may be well off. Valleys with a barrier of under 15 meV between them count as one. Where the coupling parts the spins, a valley that is named for a point may lie beside it.", "The undoped values hang on the gap, and the coefficient above all on the assumption that electrons and holes have the same relaxation time. At 900 K they hold only for a perfect crystal, since a real one's defects can outnumber so few carriers. At 900 K the coefficient can be tens of μV/K off, since the sums count no state over 18 kT from the Fermi level. At 300 and 600 K the gap is too wide for the sums to give them.", "The highest power factor is sought among the dopings of 10¹⁷ to 10²¹ per cm³ that give the coefficient the carriers' own sign, and leave the Fermi level within 0.5 eV of the gap. At 600 and 900 K it is still rising at one of those limits. At 600 K its coefficient is under 100 μV/K in size, so the carriers' own conduction of heat would leave a poor thermoelectric.", "The remaining notes are on the crystal's structure and ground state.", "Another structure of this formula, one from our own calculations in space group Cc, lies 22 meV per atom below the crystal."], "on_the_method": {"known_error": "In our only tests with gaps over 1 eV in r²SCAN, on three oxides and TiCoSb, whose gaps reach 2.2 eV, it fell short of all 14 measured coefficients, typically by a third."}}, "run_times": {"this_property": ["r²SCAN+SOC single point with band energies, 8 runs (12 atoms, 48 k-points): from 20 s (bands at 8 k-points) to 51 s (bands at 57 k-points) on 16 vCPUs (AMD EPYC), summing to 5.0 min.", "Gaussian-process model of a hybrid's correction to the bands, 3 runs: 2 to 3 s each on 4 vCPUs (AMD EPYC), summing to 7 s.", "HSE06+SOC single point with band energies, 4 runs (12 atoms, 3×3×3 k-mesh, light settings): from 2.1 min (bands at 6 k-points) to 2.5 min (bands at 9 k-points) on 32 vCPUs (AMD EPYC), summing to 9.3 min.", "BoltzTraP2, band interpolation and Boltzmann transport (12 atoms, 16 bands, 258 irreducible k-points): 18 s on 4 vCPUs (AMD EPYC).", "BoltzTraP2, band interpolation and search for valleys (12 atoms, 16 bands, 258 irreducible k-points): 18 s on 4 vCPUs (AMD EPYC).", "Together these used 6.3 vCPU-hours."]}}